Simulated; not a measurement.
{"formula": "ScCoAl", "space_group": "Amm2", "property": "magnetic moments under pressure", "method": {"name": "r²SCAN, from cells of slightly less and more volume with the shape and atoms relaxed, at 0 K", "program": "dft", "known_error": "In our tests of r²SCAN on three strongly magnetic metals, the net moment's fall with pressure was within 12% of the measured one in two of them, but three times too small in YFe₂, and in 29 crystals whose d ln m/d ln V was 1 or more, another meta-GGA found no magnetic order in half, and typically differed by a factor of two in the rest."}, "notes": ["The remaining notes are on the crystal's structure and ground state.", "r²SCAN puts the magnetic metals Cr, Fe and Co too low in energy beside many of their compounds, so one that has been made can seem unstable, most of all where that element is among its competing phases.", "r²SCAN can give a metal moments that are too large, or that the real one lacks, and can choose the wrong order."], "caution": "Some of these results are doubtful; see the notes after them.", "structure": {"cell": {"a": 8.352, "b": 5.112, "c": 8.742}, "sites": [["Sc", "4c", 0.1753, 0, 0], ["Sc", "4c", 0.3069, 0, 0.3353], ["Co", "2a", 0, 0, 0.4992], ["Co", "2b", 0.5, 0, 0.8341], ["Co", "4d", 0, 0.2362, 0.2583], ["Al", "4c", 0.2425, 0, 0.6773], ["Al", "4e", 0.5, 0.2456, 0.0785]], "relaxed_in": "r²SCAN", "starting_structure": "a calculated one from the Materials Project"}, "values": {"log_moment_slope_with_log_volume": 3.03, "hydrostatic_bulk_modulus_GPa": 108}, "ground_state": {"method": "r²SCAN", "program": "dft", "energy_above_hull_meV_per_atom": 37, "magnetic_order": "antiferromagnetic", "kind_of_order_is_decided_in_this_method": false}, "notes_on_the_results": {"notes": ["With 2% less and more volume (steps of 0.02 in ln V), and the shape and atoms relaxed, in the same magnetic order, the pressure changes by +2.26 and −2.05 GPa, which is a bulk modulus of 108 GPa. Each 1% of volume changes a by 0.35%, b by 0.31% and c by 0.34%.", "The integral of the spin density's size, which is 0.62 μB per atom, changes by −6.36% when squeezed and by +5.76% when stretched, so d ln m/d ln V is 3.03.", "Its elastic constants didn't settle whether the structure is mechanically stable, and these results are for it with its symmetry kept.", "The remaining notes are on the crystal's structure and ground state.", "The magnetic order is undecided, since the lowest states are too close to rank with confidence.", "In its magnetic order, a distortion strains the crystal by up to 0.4% and shifts atoms by up to 0.02 Å, which is averaged out in the structure that is given."]}, "run_times": {"this_property": ["r²SCAN relaxation in a fixed cell, 9 runs (24 atoms, 240 k-points, spin-polarised): from 2.6 min (2 steps) to 6.3 min (5 steps) on 16 vCPUs (AMD EPYC), summing to 36 min."]}}